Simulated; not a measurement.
{"formula": "Ti3Ni3PdAs4", "space_group": "Pm", "property": "electric field gradients and quadrupole couplings", "method": {"name": "r²SCAN", "program": "our DFT code", "known_error": "In our tests on 74 crystals, 83 quadrupole couplings of various elements lay typically 10% from the measured ones, and within 25% four times in five, though small ones can be far off."}, "notes": ["The gradients are for atoms at rest. Vzz is the tensor's principal value of largest size. A coupling is the size of eQVzz/h, for the isotope's tabulated quadrupole moment Q (Stone, IAEA, INDC(NDS)-0833, 2021). A site's number counts its element's sites in the structure's order."], "caution": "Some of these results are doubtful; see the notes after them.", "values": {"sites": {"Ti1": {"Vzz_1e21_V_per_m2": -2.19, "asymmetry": 0.24, "isotope": "49Ti", "quadrupole_coupling_size_MHz": 13.1, "highest_NQR_line_MHz": 2.79}, "Ti2": {"Vzz_1e21_V_per_m2": -1.59, "asymmetry": 0.03, "isotope": "49Ti", "quadrupole_coupling_size_MHz": 9.5, "highest_NQR_line_MHz": 2.04}, "Ti3": {"Vzz_1e21_V_per_m2": 2.68, "asymmetry": 0.92, "isotope": "49Ti", "quadrupole_coupling_size_MHz": 16.0, "highest_NQR_line_MHz": 3.12}, "Ni1": {"Vzz_1e21_V_per_m2": -2.1, "asymmetry": 0.87, "isotope": "61Ni", "quadrupole_coupling_size_MHz": 8.24, "highest_NQR_line_MHz": 4.61}, "Ni2": {"Vzz_1e21_V_per_m2": 1.33, "asymmetry": 0.56, "isotope": "61Ni", "quadrupole_coupling_size_MHz": 5.19, "highest_NQR_line_MHz": 2.73}, "Ni3": {"Vzz_1e21_V_per_m2": 2.8, "asymmetry": 0.3, "isotope": "61Ni", "quadrupole_coupling_size_MHz": 11.0, "highest_NQR_line_MHz": 5.56}, "Pd": {"Vzz_1e21_V_per_m2": null}, "As1": {"Vzz_1e21_V_per_m2": 2.74, "asymmetry": 0.72, "Vzz_axis": "at 79° to its shortest bond (to Ni)", "isotope": "75As", "quadrupole_coupling_size_MHz": 20.6, "highest_NQR_line_MHz": 11.1}, "As2": {"Vzz_1e21_V_per_m2": -11.3, "asymmetry": 0.65, "Vzz_axis": "towards a neighbouring Ti", "isotope": "75As", "quadrupole_coupling_size_MHz": 84.9, "highest_NQR_line_MHz": 45.3}, "As3": {"Vzz_1e21_V_per_m2": 8.27, "asymmetry": 0.18, "Vzz_axis": "towards a neighbouring Ni", "isotope": "75As", "quadrupole_coupling_size_MHz": 62.2, "highest_NQR_line_MHz": 31.3}, "As4": {"Vzz_1e21_V_per_m2": 5.08, "asymmetry": 0.1, "Vzz_axis": "at 23° to its shortest bond (to Ni)", "isotope": "75As", "quadrupole_coupling_size_MHz": 38.2, "highest_NQR_line_MHz": 19.1}}}, "structure": {"cell": {"a": 6.279, "b": 3.696, "c": 7.163, "beta": 90.66}, "sites": [["Ti", "1a", 0, 0, 0], ["Ti", "1a", 0.488, 0, 0.1226], ["Ti", "1b", 0.56, 0.5, 0.5029], ["Ni", "1a", 0.4011, 0, 0.7538], ["Ni", "1b", 0.1843, 0.5, 0.2487], ["Ni", "1b", 0.6463, 0.5, 0.8711], ["Pd", "1a", 0.8903, 0, 0.3847], ["As", "1a", 0.2826, 0, 0.4397], ["As", "1a", 0.7837, 0, 0.7087], ["As", "1b", 0.2689, 0.5, 0.9199], ["As", "1b", 0.7773, 0.5, 0.1765]], "relaxed_in": "r²SCAN", "starting_structure": "a calculated one from the Open Quantum Materials Database"}, "ground_state": {"method": "r²SCAN", "program": "our DFT code", "energy_above_hull_meV_per_atom": 9, "magnetic_order": "none"}, "notes_on_the_results": {"notes": ["In 10²¹ V/m², Vzz comes out as −4.6 (asymmetry 0.49) at Pd. That isn't given as a value, since it's what is left of large parts that cancel, on which our codes have disagreed.", "By Löwdin's projections, As2's p orbital along the axis of Vzz holds 1.36 electrons, and the two across it 1.26 each on average; As3's p orbital along the axis of Vzz holds 1.27 electrons, and the two across it 1.34 each on average; As4's p orbital along the axis of Vzz holds 1.31 electrons, and the two across it 1.34 each on average. These counts move charge from anions to cations, so they compare only between sites with like neighbours, and to about 0.03 electron. In our tests an imbalance of under 0.2 electron followed the gradient poorly.", "The gradient at Ni1, Ni2 and Ni3 is less sure than the known error says. In our repeats of gradients over 0.3 × 10²¹ V/m² that passed our other checks, our DFT code's and VASP's sizes differed by over a quarter at 17 of 48 sites of Ni and 12 of 44 of Ir, against 4% of all others.", "At Ti1, Ti2, Ti3, Ni1, Ni2 and Ni3, a coarser mesh of k-points may change the gradient by up to a quarter, or by 0.04 × 10²¹ V/m² where it is small.", "Where the asymmetry is near 1, Vzz's sign and axis say little."]}, "run_times": {"this_property": ["Our DFT code, r²SCAN single point with electric field gradients, 2 runs (11 atoms): 26 s (512 k-points) and 51 s (1,080 k-points) on 16 vCPUs (AMD EPYC).", "Our DFT code, r²SCAN single point (11 atoms, 512 k-points): 35 s on 16 vCPUs (AMD EPYC).", "Together these used 30 vCPU-minutes."]}}